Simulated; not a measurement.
{"formula": "Al8BC5", "space_group": "R-3m", "property": "electric field gradients and quadrupole couplings", "method": {"name": "r²SCAN", "program": "dft", "known_error": "In our tests on 74 crystals, 83 quadrupole couplings of various elements lay typically 10% from the measured ones, and within 25% four times in five, though small ones can be far off."}, "notes": ["The gradients are for atoms at rest. Vzz is the tensor's principal value of largest size. A coupling is the size of eQVzz/h, for the isotope's tabulated quadrupole moment Q (Stone, IAEA, INDC(NDS)-0833, 2021). A site's number counts its element's sites in the structure's order."], "caution": "Some of these results are doubtful; see the notes after them.", "values": {"sites": {"Al1": {"Vzz_1e21_V_per_m2": 4.59, "asymmetry": 0.0, "Vzz_axis": "along c (towards a neighbouring C)", "isotope": "27Al", "quadrupole_coupling_size_MHz": 16.3, "highest_NQR_line_MHz": 4.88}, "Al2": {"Vzz_1e21_V_per_m2": -4.04, "asymmetry": 0.0, "Vzz_axis": "along c (towards a neighbouring C)", "isotope": "27Al", "quadrupole_coupling_size_MHz": 14.3, "highest_NQR_line_MHz": 4.29}, "Al3": {"Vzz_1e21_V_per_m2": -3.37, "asymmetry": 0.0, "Vzz_axis": "along c (towards a neighbouring C)", "isotope": "27Al", "quadrupole_coupling_size_MHz": 12.0, "highest_NQR_line_MHz": 3.59}, "Al4": {"Vzz_1e21_V_per_m2": 3.7, "asymmetry": 0.0, "Vzz_axis": "along c (towards a neighbouring C)", "isotope": "27Al", "quadrupole_coupling_size_MHz": 13.1, "highest_NQR_line_MHz": 3.93}, "B": {"Vzz_1e21_V_per_m2": -0.96, "asymmetry": 0.0, "isotope": "11B", "quadrupole_coupling_size_MHz": 0.945, "highest_NQR_line_MHz": 0.473}, "C1": {"Vzz_1e21_V_per_m2": -0.93, "asymmetry": 0.0}, "C2": {"Vzz_1e21_V_per_m2": 0.74, "asymmetry": 0.0}, "C3": {"Vzz_1e21_V_per_m2": 0.59, "asymmetry": 0.0}}}, "structure": {"cell": {"a": 3.365, "c": 50.509}, "sites": [["Al", "6c", 0, 0, 0.0658], ["Al", "6c", 0, 0, 0.147], ["Al", "6c", 0, 0, 0.3547], ["Al", "6c", 0, 0, 0.4355], ["B", "3a", 0, 0, 0], ["C", "3b", 0, 0, 0.5], ["C", "6c", 0, 0, 0.1091], ["C", "6c", 0, 0, 0.3933]], "relaxed_in": "r²SCAN", "starting_structure": "a calculated one from the Materials Project"}, "ground_state": {"method": "r²SCAN", "program": "dft", "energy_above_hull_meV_per_atom": 59, "magnetic_order": "none"}, "notes_on_the_results": {"notes": ["By Löwdin's projections, Al1's p orbital along the axis of Vzz holds 0.45 electrons, and the two across it 0.52 each on average; Al2's p orbital along the axis of Vzz holds 0.56 electrons, and the two across it 0.48 each on average; Al4's p orbital along the axis of Vzz holds 0.46 electrons, and the two across it 0.52 each on average. These counts move charge from anions to cations, so they compare only between sites with like neighbours, and to about 0.03 electron. In our tests an imbalance of under 0.2 electron followed the gradient poorly.", "At B, C1, C2 and C3, a coarser mesh of k-points may change the gradient by up to a quarter, or by 0.04 × 10²¹ V/m² where it is small."]}, "run_times": {"this_property": ["r²SCAN single point with electric field gradients (14 atoms, 1,323 k-points): 6 s on 16 vCPUs (AMD EPYC).", "r²SCAN single point with electric field gradients (14 atoms, 625 k-points): 11 s on 4 vCPUs (AMD EPYC).", "r²SCAN single point (14 atoms, 625 k-points): 13 s on 4 vCPUs (AMD EPYC).", "Together these used 3.2 vCPU-minutes."]}}